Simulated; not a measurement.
{"material": "amorphous Hf₅₄Ti₂₄Zr₂₂ oxide", "nominal_atomic_percent": {"Hf": 18.0, "O": 66.67, "Ti": 8.0, "Zr": 7.33}, "how_its_cells_were_made": "The learned potential PET-MAD-S 1.6 cooled 6 melts of about 100 atoms (starting temperature 4200 to 4500 K) at 91 to 99 K/ps, with its pressure corrected to DFT's, to 45% of their starting temperature, and then to 300 K in a few ps. VASP, in r²SCAN+rVV10 without spin, then relaxed each glass's atoms and volume at 0 K. Springs kept the hot anions from pairing. So fast a quench leaves more disorder than a real glass has, and the composition may really crystallise or unmix.", "cell": "Number 3 of 6. One cell's values scatter about the glass's.", "atoms_in_the_cell": {"Hf": 18, "O": 66, "Ti": 8, "Zr": 7}, "structure": {"method": "A learned potential's quench, last relaxed in r²SCAN+rVV10 by our DFT code.", "cubic_cell_side_angstrom": 10.451, "positions_angstrom": {"Hf": [[3.91, 3.88, 0.73], [6.57, 8.26, 9.31], [7.09, 2.99, 0.92], [7.83, 0.99, 7.65], [7.02, 8.79, 2.59], [10.38, 7.84, 4.19], [6.64, 4.32, 8.37], [10.44, 3.25, 8.37], [2.45, 6.62, 9.4], [2.13, 3.67, 4.15], [2.92, 4.2, 7.35], [0.19, 8.79, 7.78], [4.4, 1.39, 2.91], [8.89, 4.14, 4.59], [3.74, 9.3, 7.84], [9.94, 8.14, 0.9], [4.21, 9.05, 0.91], [5.66, 5.0, 3.82]], "O": [[5.61, 2.89, 4.15], [9.5, 1.91, 7.29], [5.01, 6.41, 5.31], [0.1, 10.27, 1.52], [8.12, 9.41, 0.97], [4.32, 0.55, 4.79], [9.07, 2.11, 4.58], [2.92, 7.47, 0.77], [5.49, 4.77, 1.66], [3.9, 8.12, 2.92], [3.37, 3.03, 5.59], [5.58, 10.24, 10.17], [5.48, 3.18, 9.73], [3.07, 0.2, 1.86], [2.05, 8.26, 8.37], [3.56, 8.59, 5.85], [1.94, 7.26, 4.23], [7.68, 4.25, 2.73], [5.4, 2.01, 1.32], [6.9, 0.55, 5.95], [10.32, 9.97, 4.46], [10.32, 4.07, 10.2], [1.92, 5.12, 5.7], [9.54, 5.66, 1.33], [8.41, 8.12, 5.41], [0.21, 4.16, 3.39], [9.57, 6.93, 7.9], [10.31, 9.37, 9.71], [0.81, 2.37, 1.66], [6.66, 6.38, 8.1], [3.31, 6.31, 7.36], [1.63, 10.25, 7.06], [10.09, 4.06, 6.22], [7.74, 1.94, 9.6], [8.29, 7.17, 10.24], [0.86, 7.66, 2.29], [5.39, 10.02, 2.53], [3.14, 10.27, 9.73], [5.81, 8.67, 7.37], [7.47, 4.73, 10.34], [6.24, 8.82, 4.66], [6.53, 6.72, 3.18], [8.59, 1.82, 1.59], [4.62, 0.92, 7.82], [4.42, 8.05, 9.36], [8.81, 7.71, 2.65], [9.37, 10.12, 6.75], [3.51, 5.4, 3.67], [2.11, 5.06, 1.43], [0.52, 6.82, 10.07], [0.7, 7.63, 6.16], [6.96, 2.75, 7.12], [7.83, 9.81, 8.85], [3.28, 3.03, 2.59], [8.1, 10.34, 3.39], [8.76, 4.54, 8.26], [3.1, 2.23, 10.31], [7.18, 5.12, 5.35], [1.63, 2.58, 7.42], [9.73, 6.04, 4.83], [6.05, 7.85, 0.91], [1.08, 5.15, 8.17], [1.28, 1.81, 4.33], [4.92, 3.99, 7.22], [0.18, 1.52, 9.62], [3.37, 4.8, 9.46]], "Ti": [[2.57, 6.8, 2.54], [8.21, 9.94, 5.14], [3.16, 6.65, 5.57], [0.06, 5.86, 6.6], [0.44, 4.27, 1.5], [4.64, 1.26, 9.65], [9.41, 5.74, 9.59], [4.51, 9.21, 4.37]], "Zr": [[0.55, 1.09, 6.11], [7.51, 6.02, 1.54], [5.26, 2.2, 6.04], [6.7, 7.15, 6.14], [1.62, 0.83, 0.39], [10.03, 1.19, 3.05], [8.94, 0.46, 10.44]]}}, "density": {"method": "The volume that VASP's r²SCAN+rVV10 gave after the learned potential's quench.", "known_error": "It was 4% from the measured density (root mean square) in 45 oxide glasses and dense films.", "g_per_cm3": 7.7}, "thermal_conductivity": {"method": "Calculated by the harmonic theory of Allen and Feldman, in r²SCAN+rVV10 without spin, by our plane-wave PAW DFT code. That relaxed the cell's atoms again at its volume, to 0.003 eV/Å, and found its force constants by perturbation theory, at 500 eV and Γ. They were interpolated to 4×4×4 wavevectors, with the long-ranged forces of the Born charges. A mode's diffusivity sums its couplings to the others by the heat flux, and we gave that sum's delta function a Gaussian's standard deviation of 1.2 meV, which is four spacings of the lower half of the modes. The modes have Bose–Einstein statistics, and the structure is frozen at every temperature. Anharmonicity, the long free paths of sound waves, any electrons' heat and a film's interfaces are left out.", "known_error": "It usually reads low, and it failed its check on films. For about 55 bulk oxide glasses at room temperature, it gave a median 0.8 of the measured value, and 0.65 to 1.1 for eight in ten. About a quarter of those were measured as diffusivities, which we multiplied by our own heat capacities. For 19 oxide and nitride films the median was 0.8 too, but that range was 0.5 to 1.6, and it predicted the changes between one laboratory's films no better than assuming none. In–Zn and In–Ga–Zn oxides read 0.45 to 0.75, and no oxide of Hf or Zr could be checked. Other temperatures are nearly unchecked, and the cold values can be much lower still, as Si₃N₄'s was at 100 K.", "at_300_k_w_per_m_k": 0.955, "along_x_y_and_z_at_300_k_w_per_m_k": [0.884, 0.951, 1.03], "by_temperature_w_per_m_k": {"100 K": 0.431, "150 K": 0.625, "200 K": 0.773, "250 K": 0.879, "300 K": 0.955, "400 K": 1.05, "500 K": 1.1, "600 K": 1.13}}, "dielectric_response": {"method": "Perturbation theory in r²SCAN+rVV10 by our DFT code, on a shifted 2×2×2 mesh, with the ions' part from the harmonic modes at Γ. One soft mode can dominate that part in a cell.", "known_error": "These weren't themselves checked against measurements. In 356 oxide cells both constants were a median 2% above those of a method in VASP, whose static constant erred by about 25% against measured oxides. That one was 1.6 to 1.8 times too high for five of nine films with much La or Zr, and only 0.4 to 0.6 of the four highest measured constants, those of Nb₂O₅, SrTa₂O₆, LaLuO₃ and a bismuth borate.", "electronic_dielectric_constant": 4.98, "static_dielectric_constant": 26.0, "mean_born_charges_e": {"Hf": 5.23, "O": -2.56, "Ti": 4.77, "Zr": 5.25}}, "run_times": ["r²SCAN+rVV10 relaxation, perturbation theory with a field and Allen–Feldman sums in our DFT code (99 atoms): 1,319 s on 16 vCPUs (AMD EPYC)."]}